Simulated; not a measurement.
{"formula": "CaLaRh", "space_group": "P3m1", "property": "one free layer's structure and bands, and the energy to peel it off the crystal", "method": {"name": "r²SCAN+rVV10", "program": "dft", "known_error": "In our tests its exfoliation energies lay within the wide scatter of measurements for three crystals and 35% under the one measurement for a fourth, and of gapless layers only graphene has been compared, whose work function it put 0.3 eV too low."}, "notes": ["The layer is polar, so its work functions are for its lower face and then its upper one, by the heights in its structure.", "The layer's values leave out spin–orbit coupling.", "The layer was relaxed with about 14 Å of vacuum between its images, keeping its symmetry, and wasn't tested for distortions or unstable vibrations. Its cell is converged to about 0.3% by its stress, with any steps made between relaxations in fixed cells.", "The space group and the ground state are the bulk crystal's, as are the sizes of the errors in the later notes, though their warnings about the method hold for the layer too."], "caution": "Some of these results are doubtful; see the notes after them.", "structure": {"free_layer": {"layer_group_in_its_standard_setting": "p3m1", "cell": {"a": 4.129, "b": 4.129, "gamma": 120.0}, "columns": ["element", "x", "y", "height_Å"], "atoms": [["Ca", 0.0, 0.0, -1.483], ["La", 0.6667, 0.3333, 1.483], ["Rh", 0.3333, 0.6667, 0.105]], "relaxed_in": "r²SCAN+rVV10"}, "bulk_crystal": {"cell": {"a": 4.069, "c": 6.65}, "sites": [["Ca", "1a", 0, 0, 0], ["La", "1b", "1/3", "2/3", 0.4699], ["Rh", "1c", "2/3", "1/3", 0.2572]], "relaxed_in": "r²SCAN+rVV10", "starting_structure": "a calculated one from the Alexandria database"}}, "values": {"exfoliation_energy_meV_per_Å2": 51.8, "exfoliation_energy_meV_per_atom": 247, "exfoliation_energy_from_a_better_stacking_meV_per_Å2": 53.8, "layer_band_gap_eV": 0.0, "layer_states_at_fermi_level_per_eV_per_atom": 0.98, "layer_work_function_eV": [2.39, 2.43], "layer_step_in_vacuum_level_eV": 0.03, "layer_magnetic_order": "none", "layer_thickness_between_outermost_nuclei_Å": 2.97, "layer_strain_when_freed_percent": 1.5, "layer_spacing_in_the_crystal_Å": 6.65, "shortest_contact_between_layers_Å": 4.24}, "ground_state": {"method": "r²SCAN+rVV10", "program": "dft", "energy_above_hull_meV_per_atom": 108, "magnetic_order": "none"}, "notes_on_the_results": {"notes": ["Those differ slightly, which adds to the error of any difference between the runs, and can by itself fail a check.", "By an estimate from runs of rigid layers, the crystal would gain 2.0 meV/Å² by sliding its layers to another stacking.", "The shortest contact between the crystal's layers is Ca–La, which may be partly a chemical bond, unlike those in the van der Waals crystals of our tests.", "The remaining notes are on the crystal's structure and ground state.", "Another structure of this formula, one built by analogy with a form of LaMgRh, in space group Pnma, lies 31 meV per atom below the crystal."]}, "run_times": {"this_property": ["r²SCAN+rVV10 single point, 5 runs (3 atoms): from 14 s to 53 s (both of those: 1,960 k-points) on 4 vCPUs, summing to 2.2 min.", "r²SCAN+rVV10 single point (3 atoms, 1,960 k-points): 24 s on 16 vCPUs (AMD EPYC).", "r²SCAN+rVV10 single point, 3 runs (3 atoms, 196 k-points, cell with vacuum): from 19 s to 88 s (spin-polarised) on 4 vCPUs (Intel Xeon), summing to 2.9 min.", "r²SCAN+rVV10 relaxation in a fixed cell (3 atoms, 196 k-points, spin-polarised, cell with vacuum, 5 steps): 76 s on 16 vCPUs (AMD EPYC).", "r²SCAN+rVV10 relaxation in a fixed cell, 2 runs (3 atoms, 196 k-points, cell with vacuum): 10 s (4 steps) and 12 s (5 steps) on 4 vCPUs (AMD EPYC).", "r²SCAN+rVV10 single point with band energies (3 atoms, 196 k-points, bands at 115 k-points, cell with vacuum): 35 s on 4 vCPUs (Intel Xeon).", "Together these used 51 vCPU-minutes."]}}